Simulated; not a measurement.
{"formula": "RbNa2PO4", "space_group": "I-42m", "property": "refractive index and optical absorption", "method": {"name": "r²SCAN by independent particles, moved to HSE06's gap, without excitons, local fields, phonons or spin–orbit coupling", "program": "dft", "known_error": "In our tests on 54 crystals with direct gaps over 1.2 eV, it missed the refractive index measured below the gap by 3% on average, while Abbe numbers were about a quarter too high, and absorption near the edge was often only half the measured."}, "notes": ["The onsets share the error of HSE06's gap. In our tests on 19 crystals other than halides to which it gave over 6 eV, HSE06 missed the measured gap, mostly an edge of absorption, by 0.65 eV on average, and was usually too narrow.", "The remaining notes are on the crystal's structure and ground state.", "The gap in r²SCAN is typically 20 to 30% too narrow, by our tests."], "structure": {"cell": {"a": 5.64, "c": 7.307}, "sites": [["Rb", "2a", 0, 0, 0], ["Na", "4d", 0, 0.5, 0.25], ["P", "2b", 0, 0, 0.5], ["O", "8i", 0.1594, 0.1594, 0.3782]], "relaxed_in": "r²SCAN", "starting_structure": "a calculated one, made by putting other elements into a structure from the Materials Project or the Crystallography Open Database and relaxing it with the learned potential PET-OMat"}, "values": {"refractive_index_at_long_wavelengths": 1.54, "electronic_permittivity": 2.36, "refractive_index_at_589_nm": 1.55, "birefringence_at_long_wavelengths": 0.006, "birefringence_at_589_nm": 0.006, "abbe_number": 72, "onset_of_direct_absorption_at_1_per_μm_eV": 7.24, "onset_above_band_gap_eV": 1.22, "onset_of_direct_absorption_at_10_per_μm_eV": 7.76, "direct_absorption_at_589_nm_per_μm": 0, "efficiency_of_an_ideal_solar_cell_0.5_μm_thick_by_direct_absorption_percent": 0.0}, "ground_state": {"method": "r²SCAN", "program": "dft", "energy_above_hull_meV_per_atom": 2, "magnetic_order": "none"}, "notes_on_the_results": {"notes": ["Every transition is moved up by 1.09 eV, which makes the least direct gap 6.10 eV, as in HSE06. The band gap in HSE06 is 6.02 eV, and without phonons nothing is absorbed between the two.", "The transition across r²SCAN's least direct gap, at Γ, is weak: its Kane energy 2|p|²/m is 0.02 eV, as a mean over polarisations (0.03 across c and 0.00 along c). That is summed over the 2 transitions within about 0.03 eV of the lowest. The first transition at that point whose mean Kane energy is 1 eV or more lies 1.15 eV higher.", "Direct absorption that is under 1 per μm, but can still matter in a thick piece, begins at the least direct gap of 6.10 eV.", "Some polarisation reaches 1 per μm at 7.22 eV, and at 7.37 eV all of them do, a spread of 0.16 eV. By axis, it is first reached at 7.37 eV across c and 7.22 eV along c.", "Up to 13 eV, the mean ε₂, smoothed by 0.1 eV, has peaks of 2.6 at 9.9 eV and 1.9 at 12.0 eV."]}, "run_times": {"this_property": ["HSE06 single point with band energies (8 atoms, 75 k-points, bands at 4 k-points): 10 s on 16 vCPUs (AMD EPYC).", "r²SCAN single point with independent-particle optics (8 atoms, 5×5×5 k-mesh, 54 bands, k·p interpolation between the k-points): 21 s on 4 vCPUs (AMD EPYC).", "r²SCAN single point with independent-particle optics (8 atoms, 5×5×5 k-mesh, 1 k-point for the optics, 17 empty bands): 9 s on 4 vCPUs (AMD EPYC).", "Together these used 4.7 vCPU-minutes."]}}